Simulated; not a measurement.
{"formula": "Ba2CaB6O12", "space_group": "R-3", "property": "relaxed structure and formation energy", "method": {"name": "r²SCAN", "program": "dft", "known_error": "On oxides and halides in our tests, it missed measured formation enthalpies by 0.07 eV per atom and volumes by 1% on average. Its competing phases and elements may have used any of our builds. Put on one zero, their energies agreed within 0.13 meV per atom in nine of ten, but about one magnetic run in fifty ended in another state."}, "notes": ["A learned potential took the relaxation's first steps, and DFT finished it. No distortion of lower symmetry was looked for, except any that an order of spins or orbitals brings, so the crystal may be unstable against one.", "The hull is built from a list of measured and predicted phases of these elements, in the same method. Most of those were relaxed by a learned potential and then loosely by DFT, which in a few left the potential's cell as it was.", "A label such as O1 counts that element's sites, in the structure's order.", "The formation energy is relative to bcc Ba, fcc Ca, α-rhombohedral B and O₂ molecules.", "Our list of phases has no other structure of this formula, so none was compared.", "The gap in r²SCAN is typically 20 to 30% too narrow, by our tests."], "structure": {"cell": {"a": 7.174, "c": 17.61}, "sites": [["Ba", "6c", 0, 0, 0.2084], ["Ca", "3a", 0, 0, 0], ["B", "18f", 0.0462, 0.218, 0.5839], ["O", "18f", 0.0009, 0.25, 0.9131], ["O", "18f", 0.0442, 0.2104, 0.4142]], "relaxed_in": "r²SCAN", "before_relaxation": {"source": "a measured one from the Crystallography Open Database", "space_group": "R-3", "cell": {"a": 7.165, "c": 17.68}, "sites": [["Ba", "6c", 0, 0, 0.2086], ["Ca", "3a", 0, 0, 0], ["B", "18f", 0.0469, 0.2183, 0.5838], ["O", "18f", 0.0018, 0.2517, 0.913], ["O", "18f", 0.0428, 0.2097, 0.4143]]}}, "values": {"formation_energy_eV_per_atom": -2.918, "energy_above_hull_meV_per_atom": 0, "cohesive_energy_eV_per_atom": 6.6, "band_gap_eV": 5.71, "gap_is_direct": false, "least_direct_gap_eV": 6.05, "density_g_per_cm3": 3.63, "volume_Å3_per_atom": 12.46, "magnetic_order": "none", "dimensions_of_bonding": 3, "is_polar": false, "nearest_neighbours_Å": {"B–O": 1.32, "Ca–O": 2.35, "Ba–O": 2.79}, "neighbours": {"Ba": "9 O (3 at 2.79, 3 at 2.82 and 3 at 2.97 Å)", "Ca": "6 O at 2.35 Å [CaO₆ octahedron, angles 82 to 98°]", "B": "3 O (1 at 1.32, 1 at 1.40 and 1 at 1.41 Å)", "O1": "1 B at 1.32 Å, 1 Ca at 2.35 Å and 2 Ba at 2.79 and 2.82 Å", "O2": "2 B at 1.40 and 1.41 Å (123° apart) and 1 Ba at 2.97 Å"}, "shortest_distances_of_other_pairs_Å": {"Ba–B": 3.3, "Ba–Ca": 3.67}, "lowest_mixture_of_other_formulas": [{"formula": "BaB2O4", "space_group": "P2_1/c", "share_of_atoms": 0.667, "formation_energy_eV_per_atom": -2.903, "structure_is_from": "our own calculations"}, {"formula": "CaB2O4", "space_group": "Pccn", "share_of_atoms": 0.333, "formation_energy_eV_per_atom": -2.935, "structure_is_from": "the Materials Project"}], "energy_above_that_mixture_meV_per_atom": -4}, "measured": ["Measured at an unlisted temperature: a = 7.165 Å and c = 17.680 Å (Liebertz and Fröhlich, Zeitschrift für Kristallographie, 1984; COD 8103484). The relaxed volume is 0.1% smaller. In the measured cell, the relaxed fractional coordinates put every atom within 0.02 Å of its measured place.", "Measured: optical gap 6.97 eV (single crystal, UV transmission cutoff).", "Measured: volume 12.48 Å³/atom (diffraction)."], "notes_on_the_results": {"notes": ["Through its 9 O, Ba shares a face with 1 Ca, edges with 3 Ba and 3 B, and corners with 3 Ca and 6 B. Through its 6 O, Ca shares faces with 2 Ba, and corners with 6 Ba and 6 B. Through its 3 O, B shares an edge with 1 Ba, and corners with 2 Ba, 1 Ca and 2 B (B–O–B 123°).", "The BaB₂O₄ in the mixture lies 8 meV per atom below a measured form, which is in space group R3c (COD 2015570).", "The relaxed crystal is itself among the listed phases, one from the Materials Project, and the Materials Project or the COD lists a sample in its space group.", "No moments survive from a start with parallel spins.", "The band gap is indirect, from a point near k = (0.64, −0.37, 0.37) to Γ. The least direct gap lies at Γ. Here k is in the reciprocal axes of the conventional cell."]}, "run_times": {"relaxation_and_ground_state": ["The learned potential PET-MAD, first guess at the structure, which DFT may not use (21 atoms): 10 s on 4 vCPUs (Intel Xeon).", "r²SCAN single point (21 atoms, 50 k-points, spin-polarised): 14 s on 4 vCPUs (AMD EPYC).", "r²SCAN single point (21 atoms, 162 k-points): 7 s on 16 vCPUs (AMD EPYC).", "r²SCAN relaxation (21 atoms, 50 k-points, 6 steps): 7 s on 16 vCPUs (AMD EPYC).", "r²SCAN single point with band energies (21 atoms, 50 k-points, bands at 41 k-points): 6 s on 16 vCPUs (AMD EPYC).", "r²SCAN single point with band energies, 2 runs (21 atoms, 50 k-points): 9 s (bands at 15 k-points) and 11 s (bands at 18 k-points) on 4 vCPUs (AMD EPYC).", "Together these used 8.3 vCPU-minutes."]}}